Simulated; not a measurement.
{"formula": "Rb2PtF8", "space_group": "C2/m", "property": "orbital make-up of the electronic states", "method": {"name": "r²SCAN, with Löwdin's projections of the states", "program": "our DFT code", "known_error": "In our tests on 61 crystals, our DFT code and VASP agreed within 0.05 eV on a centre and 1 point on a share nine times in ten, but another choice of orbitals often changes a share by 10 to 60% of itself, and typically moves a centre by 0.1 eV, or by 0.3 for an early metal's d and 0.7 for a metal's p."}, "notes": ["Our DFT code projects the states on free atoms' orbitals, made orthogonal by Löwdin's method, and our own script averages over energy, so counts and shares are approximate.", "A shell's centre is the mean energy of the middle 80% of its filled states, over all its element's atoms, and its marks are the means around their 10% and 90% points. Its count includes its share of the bonds, so a formally empty shell has one too.", "What a shell has below the lowest energy that is counted, as in the 2s bands of N, O and F, is left out, so its count can be short.", "Energies are from the valence-band top, and states are counted down to −12 eV, or −17 for Rb 4p. A shell may have gaps between its marks, so its centre is a mean and needn't be a level. Weight in a distant band can pull a mark far out, and the centre too.", "The shares of the highest filled and the lowest empty state are means over any states that are degenerate with them. Those within 0.3 eV can differ, since a flatter band nearby can outweigh that state.", "The rest of the states lies in shells that aren't named, such as most elements' outer s, or in no orbital, as between the atoms. Most metals' empty p shells aren't projected on, so their neighbours' counts and shares take in part of that weight.", "These states are calculated without spin–orbit coupling, which would split Pt 5d and Rb 4p.", "The remaining notes are on the crystal's structure and ground state.", "The magnetic orders were compared without spin–orbit coupling, which is strong on Pt, and can change which is lowest.", "r²SCAN can choose the wrong magnetic order, or give one to a crystal that really has none."], "caution": "The crystal's structure or ground state is in some doubt; see the notes after the results.", "structure": {"cell": {"a": 11.564, "b": 8.287, "c": 5.065, "beta": 113.6}, "sites": [["Rb", "4i", 0.3288, 0, 0.7021], ["Pt", "2a", 0, 0, 0], ["F", "4i", 0.0964, 0, 0.7776], ["F", "4i", 0.4334, 0, 0.3029], ["F", "8j", 0.111, 0.1595, 0.2426]], "relaxed_in": "r²SCAN", "starting_structure": "a calculated one from the Alexandria database"}, "values": {"filled_shells": {"Rb 4p": {"electrons_per_atom": 6.0, "centre_eV": -7.18, "lower_mark_eV": -7.4, "upper_mark_eV": -6.5}, "Pt 5d": {"electrons_per_atom": 7.0, "centre_eV": -4.37, "lower_mark_eV": -6.7, "upper_mark_eV": -0.2}, "F 2p": {"electrons_per_atom": 5.5, "centre_eV": -2.51, "lower_mark_eV": -5.6, "upper_mark_eV": -0.5}}, "shares_within_0.3_eV_of_the_valence_band_top_percent": {"F 2p": 74, "Pt 5d": 24, "the rest": 2}, "shares_within_0.3_eV_of_the_conduction_band_bottom_percent": {"F 2p": 51, "Pt 5d": 47, "the rest": 2}, "shares_of_the_highest_filled_state_percent": {"F 2p": 76, "Pt 5d": 23, "the rest": 1}, "shares_of_the_lowest_empty_state_percent": {"F 2p": 51, "Pt 5d": 47, "the rest": 2}}, "ground_state": {"method": "r²SCAN", "program": "our DFT code", "energy_above_hull_meV_per_atom": 41, "magnetic_order": "antiferromagnetic", "kind_of_order_is_decided_in_this_method": false}, "notes_on_the_results": {"notes": ["The highest energy at which Rb 4p holds most of the states is −6.95 eV, and the next band begins 0.20 eV above that.", "The remaining notes are on the crystal's structure and ground state.", "Started from a learned potential's guess instead, DFT relaxes the crystal into another form, with space group C2/m and 17.62 Å³ per atom, which is 17 meV per atom lower, and which the energy above the hull doesn't count.", "Without a U, the gap in r²SCAN of a compound with moments on an open d shell can be several times too narrow.", "By the formula's charges, its Pt has four 5d electrons, and in an octahedron spin–orbit coupling usually leaves such an ion with no moment (J = 0). So the real crystal may well have no moments on Pt, and no order of them. In our tests K₂OsBr₆ and Ba₂YIrO₆ kept their moments even with the coupling, though both are really non-magnetic (Warzanowski et al., doi:10.1103/PhysRevB.108.125120, 2023; and Hammerath et al., arXiv:1707.06027, 2017)."]}, "run_times": {"this_property": ["Our DFT code, r²SCAN single point with density of states (22 atoms, 100 k-points, 504-point k-mesh for the density of states, spin-polarised): 3.2 min on 16 vCPUs (Intel Xeon)."]}}